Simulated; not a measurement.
{"property": "core-level binding energies and their shifts (XPS)", "surface": "bare cubic TaN(100), distorted", "species": "EtOH (ethanol), adsorbed whole. Its O is bonded to 1 Ta of the surface.", "series": ["Core levels after adsorption of water and the alcohols, ROH, on bare cubic TaN(100), distorted, changing the group R", "Core levels after adsorption of ethyl compounds, EtX, on bare cubic TaN(100), distorted, changing the head group X", "Core levels after adsorption of EtOH on the bare (100) faces of cubic nitrides and carbides, changing the compound"], "slab": "The slab was cut from the bulk crystal, with 3 atomic layers. The lowest is held at the bulk's places. The best arrangements from annealing with the learned potential PET-MAD-S were at most 0.01 eV lower in DFT. Here its cell has 48 Ta, 48 N, 2 C, O and 6 H in all, on 1.54 nm², which makes 0.65 of the added species per nm². Real cubic TaN has vacancies. This perfect, thin slab distorts, which lifts one top N in four and lowers the energy by about 0.17 eV for each top Ta. That pattern is this cell's, not a measured one, and an adsorbate can change it. The clean face is metastable, as a rearranged form of a slab of 64 atoms lies about 0.9 eV lower in r²SCAN+rVV10.", "definition": "A binding energy is the energy that takes one electron out of that atom's core shell, with the other electrons relaxed and the nuclei held, as in the main line of an X-ray photoelectron spectrum (XPS). It counts from the Fermi level. For a shift from a gas, the clean face's work function is added. A shift is this line less the other, so that a positive one is a higher binding energy. Its initial-state part is the change in the depth of the shell's Kohn–Sham level without a hole, and its final-state part is the rest, which is negative where the hole is better screened. Satellites, multiplets and vibrations are left out.", "method": "Plane-wave PAW DFT in VASP 6.6.1, in r²SCAN, RPBE and PBEsol, all on that one structure, with a cutoff of 450 eV, real-space projectors, Gaussian smearing of 0.15 eV, a Γ-centred 3×3 mesh, and the Coulomb kernel cut off across the vacuum. The PAW files are Ta_pv, N_GW, C, O and H. Each energy is the difference of two self-consistent total energies, with and without the hole (ΔSCF). The hole is spherical and has no spin, and the rest of the core is frozen. The runs have no spin. The electron goes to the Fermi level. Our own classical correction, for a charge and its mirror image with the calculated dipole, takes out the repulsion of the hole's periodic images. Charges are Bader's, from critic2, and count the hole's own. They're only a rough guide to a shift, since a hole makes its atom's basin swell, and the border between two atoms of one element moves easily. So a species' gain of Bader electrons overstates what the hole draws from the slab, most of all where its atom is bonded to the surface. A bond here is a distance within about 0.4 Å of the sum of two covalent radii.", "scale": "The calculation gives only differences, so each functional is made to match one measured line of each element, which no shift depends on: O 1s at 539.9 eV in H2O gas (as given by Ozaki et al., 2016); C 1s at 290.84 eV in CH4 gas (as given by Wang and Chong, 2025); Ta 4f7/2 at 21.6 eV from the Fermi level in tantalum (as given by the X-Ray Data Booklet); N 1s at 405.52 eV in NH3 gas (as given by Jana and Herbert, 2023).", "known_errors": "Our lab check was on faces of metals, clean and with atoms or small molecules. r²SCAN missed 19 measured shifts of the substrate's own top atoms by 0.07 eV on average, or 20% of their mean size (RPBE by 0.06 eV and PBEsol by 0.06 eV), and by 0.1 at most, and had the right sign in 15 of the 15 of 0.2 eV or more. It missed 34 binding energies by 0.20 eV on average, or 0.05% (RPBE by 0.26 eV and PBEsol by 0.27 eV), and by 0.7 at most. In a change of those from one species or surface to another it missed by 0.29 eV, or 23% of the changes' mean size. That met our own marks. It had no case like this one, with such a species on this sort of substrate, so these values' errors may be larger. The scale of Ta is set in a metallic crystal, and carries over to other materials less well. On such scales r²SCAN's binding energies of gases were off from measurements by -0.1 to +0.1 eV for Sn, -1.2 to -0.3 eV for Ti, -1.1 to -0.3 eV for Cr, +0.3 to +0.4 eV for Fe and +0.2 to +0.9 eV for Co (at most 0.3%), and no other element was tested. A distance between such a line and another element's has that error too, and shifts between like compounds should be surer. On the molecules by which we chose the PAW files, r²SCAN's shifts differed on average from those of all-electron PySCF, whose whole core relaxes, by 0.03 eV for O (2%; 8 molecules; 0.05 eV in the final-state part alone), 0.05 eV for C (1%; 10 molecules; 0.03 eV in the final-state part alone), 0.19 eV for Ta (6%; 3 molecules; 0.07 eV in the final-state part alone) and 0.04 eV for N (1%; 8 molecules; 0.02 eV in the final-state part alone). In tests on Al, Cu or Ru, a line moved by 0.02 eV on average and 0.07 at most with the holes twice as far apart, at the same coverage (6 holes, in PBEsol); by 0.01 eV on average and 0.02 at most with a finer k-mesh (6 holes, in PBEsol); by 0.04 eV on average and 0.14 at most with a cutoff of 600 eV and exact projectors (6 holes, in r²SCAN). At the top of a tall species the holes' distance moved one by 0.11 eV. No thicker slab of a metal was tested. No shift of a surface species from a free molecule was checked against measurements, and such a one also has the error of the face's vacuum level. The lines are for this coverage, and include the field of the species in the other cells. In three PBEsol tests outside metals, a quarter of the coverage moved a line by 0.14 to 0.37 eV, or 14 to 27% of the species' change to the vacuum level. A line also depends on its structure: bonds 0.02 Å shorter moved one molecule's Hf 4f by 0.22 eV.", "substrate": {"about": "Its own lines are of a hole in a supercell of 128 atoms of the bulk crystal, at the slab's calculated lattice. The scales' crystals have lattices of their own, so even a pure metal's line can differ a little from the one that sets its scale.", "doubt": "Ta's levels in the clean slab's middle lie 0.8 eV higher than the bulk's, from the Fermi level in r²SCAN. So the slab is probably too thin, or too distorted, and its lines and shifts may be off by as much.", "binding_energy_eV": {"Ta 4f7/2": {"r²SCAN": 24.02, "RPBE": 23.92, "PBEsol": 23.89}, "N 1s": {"r²SCAN": 398.42, "RPBE": 398.45, "PBEsol": 398.64}}, "clean_face's_work_function_eV": {"r²SCAN": 3.28, "RPBE": 3.18, "PBEsol": 3.49}, "work_function_with_the_species_in_r²SCAN_eV": 2.77}, "lines": [{"line": "O 1s", "atom": "O1", "which_is": "O in EtOH, bonded to H and C, and to Ta of the surface", "atoms_like_it_with_itself": 1, "bond_lengths_ang": {"H": [0.97], "C": [1.45], "surface Ta": [2.22]}, "height_over_the_clean_face's_outermost_heavy_atom_ang": 1.6, "binding_energy_eV": {"r²SCAN": 534.58, "RPBE": 534.47, "PBEsol": 534.46}, "shifts": [{"from": "free EtOH's O bonded to H and C", "eV": {"r²SCAN": -0.9, "RPBE": -1.08, "PBEsol": -0.89}, "initial-state_part_in_r²SCAN_eV": 2.03, "final-state_part_in_r²SCAN_eV": -2.93}], "in_r²SCAN": {"bader_charge_without_and_with_the_hole_e": [-1.22, null], "species'_gain_of_bader_electrons_with_the_hole": 0.46, "correction_for_the_hole's_images_already_included_eV": -0.01}}, {"line": "C 1s", "atom": "C2", "which_is": "C in EtOH, bonded to 2 H, O and C", "atoms_like_it_with_itself": 1, "bond_lengths_ang": {"H": [1.09, 1.09], "O": [1.45], "C": [1.51]}, "height_over_the_clean_face's_outermost_heavy_atom_ang": 2.5, "doubt": "With a hole in every cell the work function is under 2 eV, so the species probably draws too many electrons. In one such test, putting the holes twice as far apart cut those by 30%, and the line by 0.11 eV.", "binding_energy_eV": {"r²SCAN": 287.93, "RPBE": 287.75, "PBEsol": 287.66}, "shifts": [{"from": "free EtOH's C bonded to 2 H, O and C", "eV": {"r²SCAN": -1.13, "RPBE": -1.33, "PBEsol": -1.21}, "initial-state_part_in_r²SCAN_eV": 1.21, "final-state_part_in_r²SCAN_eV": -2.34}], "in_r²SCAN": {"bader_charge_without_and_with_the_hole_e": [0.58, -0.62], "species'_gain_of_bader_electrons_with_the_hole": 0.49, "correction_for_the_hole's_images_already_included_eV": -0.03}}, {"line": "C 1s", "atom": "C3", "which_is": "C in EtOH, bonded to 3 H and C", "atoms_like_it_with_itself": 1, "bond_lengths_ang": {"H": [1.09, 1.09, 1.09], "C": [1.51]}, "height_over_the_clean_face's_outermost_heavy_atom_ang": 3.1, "doubt": "With a hole in every cell the work function is under 2 eV, so the species probably draws too many electrons. In one such test, putting the holes twice as far apart cut those by 30%, and the line by 0.11 eV.", "binding_energy_eV": {"r²SCAN": 286.49, "RPBE": 286.35, "PBEsol": 286.25}, "shifts": [{"from": "free EtOH's C bonded to 3 H and C", "eV": {"r²SCAN": -0.97, "RPBE": -1.18, "PBEsol": -1.03}, "initial-state_part_in_r²SCAN_eV": 1.02, "final-state_part_in_r²SCAN_eV": -1.99}], "in_r²SCAN": {"bader_charge_without_and_with_the_hole_e": [0.01, -1.13], "species'_gain_of_bader_electrons_with_the_hole": 0.49, "correction_for_the_hole's_images_already_included_eV": -0.03}}, {"line": "Ta 4f7/2", "atom": "Ta4", "which_is": "surface Ta bonded to 5 N, and to O of the species", "atoms_like_it_with_itself": 1, "bond_lengths_ang": {"N": [2.21, 2.23, 2.23, 2.26, 2.29], "species O": [2.22]}, "height_over_the_clean_face's_outermost_heavy_atom_ang": -0.6, "binding_energy_eV": {"r²SCAN": 23.95, "RPBE": 23.81, "PBEsol": 23.79}, "shifts": [{"from": "the substrate's own line", "eV": {"r²SCAN": -0.07, "RPBE": -0.1, "PBEsol": -0.11}, "initial-state_part_in_r²SCAN_eV": -0.2, "final-state_part_in_r²SCAN_eV": 0.13}], "in_r²SCAN": {"bader_charge_without_and_with_the_hole_e": [1.85, 1.35], "correction_for_the_hole's_images_already_included_eV": 0.0}}], "agreement_of_the_functionals": {"shifts_whose_sign_they_agree_on": 3, "shifts_whose_sign_they_disagree_on": 0, "other_shifts_within_0.1_eV_of_zero_in_one_or_more": 1, "their_mean_span": "0.16 eV, or 21% of the shifts' mean size"}, "clean_face's_top_atoms'_binding_energies_in_r²SCAN_eV": ["Ta bonded to 5 N, 0.7 Å deep: 23.85"], "structure": {"about": "In Å, with z along the outward normal. The atoms with lines are numbered, and the rest of the species and the slab's nearest atoms follow.", "cell_ang": [[12.409, 0.0, 0.0], [0.0, 12.409, 0.0], [0.0, 0.0, 19.0]], "atoms": ["O1 0.00 0.00 0.00", "C2 -0.20 -1.07 0.96", "C3 1.11 -1.58 1.50", "Ta4 0.15 -0.01 -2.22", "H 1.66 -0.79 2.03", "H 1.74 -1.97 0.70", "H 0.93 -2.39 2.21", "H -0.74 -1.84 0.41", "H -0.84 -0.69 1.75", "H 0.71 0.61 0.27", "N 1.63 1.51 -1.51", "N 0.03 0.12 -4.42", "N 1.66 -1.64 -1.98", "N -1.54 1.50 -2.15", "N -1.47 -1.63 -2.14", "Ta 3.02 0.06 -2.24", "Ta 1.46 -1.62 -4.29", "Ta 0.19 2.93 -2.27", "Ta 1.69 1.48 -4.26", "Ta -1.27 -1.61 -4.32", "Ta -1.71 1.48 -4.34", "Ta 0.19 -3.28 -2.28", "Ta -3.17 -0.14 -2.28", "Ta 3.04 -3.30 -2.26", "N 1.59 -4.73 -1.57"]}, "run_times": ["the ground state of a slab in VASP, in PBEsol and then RPBE and then r²SCAN (105 atoms): 1,892 s on 16 vCPUs (Intel Xeon).", "a core hole of a slab in VASP, in PBEsol and then RPBE and then r²SCAN, 4 runs (105 atoms): 1,512 to 3,011 s each on 16 vCPUs (AMD EPYC, Intel Xeon)."]}